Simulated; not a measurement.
{"formula": "LaMg4Ir2", "space_group": "P4_2/mnm", "property": "electric field gradients and quadrupole couplings", "method": {"name": "r²SCAN", "program": "dft", "known_error": "These runs use's own PAW data, which differ from the ground state's."}, "notes": ["The gradients are for atoms at rest. Vzz is the tensor's principal value of largest size. A coupling is the size of eQVzz/h, for the isotope's tabulated quadrupole moment Q (Stone, IAEA, INDC(NDS)-0833, 2021).", "Spin–orbit coupling is left out, which can move the gradients at and beside Ir. In our tests it moved some heavy elements' by next to nothing, and Bi's in Bi₂Se₃ by over half."], "caution": "Some of these results are doubtful; see the notes after them.", "structure": {"cell": {"a": 8.391, "c": 4.048}, "sites": [["La", "2a", 0, 0, 0], ["Mg", "8i", 0.1626, 0.5995, 0], ["Ir", "4f", 0.3102, 0.3102, 0]], "relaxed_in": "r²SCAN", "starting_structure": "a calculated one from the Alexandria database"}, "values": {"sites": {"La": {"Vzz_1e21_V_per_m2": -1.82, "asymmetry": 0.52, "isotope": "139La", "quadrupole_coupling_size_MHz": 9.07, "highest_NQR_line_MHz": 1.89}, "Mg": {"Vzz_1e21_V_per_m2": 2.19, "asymmetry": 0.73, "isotope": "25Mg", "quadrupole_coupling_size_MHz": 10.5, "highest_NQR_line_MHz": 2.91}, "Ir": {"Vzz_1e21_V_per_m2": -22.6, "asymmetry": 0.12, "Vzz_axis": "at right angles to c", "isotope": "191Ir", "quadrupole_coupling_size_MHz": 445, "highest_NQR_line_MHz": 223}}}, "ground_state": {"method": "r²SCAN", "program": "dft", "energy_above_hull_meV_per_atom": 43, "magnetic_order": "none"}, "notes_on_the_results": {"notes": ["Among the atoms of Ir, Vzz lies along 2 different directions.", "By Löwdin's projections in the DFT code, Ir's d orbitals hold 8.64 electrons, and dxy + dx²−y² − (dxz + dyz)/2 − dz² is −0.04, with z along the axis of Vzz. These counts move charge from anions to cations, so they compare only between sites with like neighbours, and to about 0.03 electron. A positive imbalance makes Vzz more positive, but uneven p orbitals, which aren't counted, often outweigh it.", "The gradient at Ir is less sure than the known error says.", "At La and Mg, a coarser mesh of k-points may change the gradient by up to a quarter, or by 0.04 × 10²¹ V/m² where it is small."]}, "run_times": {"this_property": ["r²SCAN single point with electric field gradients (14 atoms, 648 k-points): 1.8 min on 4 vCPUs (Intel Xeon).", "r²SCAN single point with electric field gradients on a coarser k-mesh as a check (14 atoms, 300 k-points): 50 s on 4 vCPUs (Intel Xeon).", "r²SCAN single point (14 atoms, 300 k-points): 29 s on 4 vCPUs (Intel Xeon).", "Together these used 13 vCPU-minutes."]}}